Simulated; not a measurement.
{"formula": "Zn2In2S5", "space_group": "R3m", "property": "electronic permittivity and Born charges", "method": {"name": "HSE06 perturbation theory, with the ions held, on the structure from r²SCAN+rVV10", "program": "dft", "known_error": "In our tests of HSE06 on 19 crystals without moments, the electronic permittivity was typically 2% from the measured one, and at worst 35% too low."}, "notes": ["The structure's stability wasn't tested in HSE06."], "caution": "Some of these results are doubtful; see the notes after them.", "structure": {"cell": {"a": 3.864, "c": 45.492}, "sites": [["Zn", "3a", 0, 0, 0], ["Zn", "3a", 0, 0, 0.1691], ["In", "3a", 0, 0, 0.407], ["In", "3a", 0, 0, 0.585], ["S", "3a", 0, 0, 0.0961], ["S", "3a", 0, 0, 0.2233], ["S", "3a", 0, 0, 0.3522], ["S", "3a", 0, 0, 0.4886], ["S", "3a", 0, 0, 0.951]], "relaxed_in": "r²SCAN+rVV10", "starting_structure": "a calculated one from the Materials Project"}, "values": {"electronic_permittivity": null, "refractive_index": null, "principal_refractive_indices": null, "birefringence": null, "reflectance_below_the_gap": null, "electronic_polarisability_Å3_per_formula_unit": null, "electronic_permittivity_tensor": null, "born_charges_e": null}, "ground_state": {"method": "r²SCAN+rVV10", "program": "dft", "energy_above_hull_meV_per_atom": 86, "magnetic_order": "none"}, "notes_on_the_results": {"notes": ["The numbers that follow are only as calculated, and are too unsure to count as results. The response to a field didn't converge with the k-points of our usual mesh, and no finer one was run.", "Electronic permittivity ε∞, with the ions held: 6.05 in the plane of a and b and 6.51 along c, with a mean of 6.20. Well below the gap and above the vibrations, the mean gives a refractive index of 2.490, and the birefringence is 0.092, with the higher index for a field along c.", "Born charges in e, as means over directions, with their range over an element's sites: Zn +2.07 to +2.16, In +2.82 to +3.52, S −2.33 to −1.45.", "Where the gap without exact exchange is narrow or closed, as it is here, HSE06's electronic permittivity can be far off.", "The remaining notes are on the crystal's structure and ground state.", "In r²SCAN+rVV10, a gap as narrow as this crystal's is often half the real one, or less."]}, "run_times": {"this_property": ["HSE06 single point (9 atoms, 49 k-points): 12 s on 16 vCPUs (AMD EPYC).", "HSE06 DFPT permittivity and Born charges with their ground state (9 atoms, 49 k-points): 12 min on 16 vCPUs (AMD EPYC).", "Together these used 3.3 vCPU-hours."]}}